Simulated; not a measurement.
{"formula": "Sc3AgZn8", "space_group": "P3m1", "property": "optical response and colour of a metal", "method": {"name": "r²SCAN", "program": "dft", "known_error": "In our tests on 21 metals, its reflectance near 633 nm missed the measured one by 4 percentage points in the median, but by 19 to 28 in copper, TiN and AuAl₂, and in an earlier test by 38 in VN."}, "notes": ["The spectrum is that of independent particles, without local fields or spin–orbit coupling. The free electrons' damping isn't calculated, but taken as 0.1 eV. The transitions between bands are smeared by 0.1 eV, and their lifetimes, which would smooth peaks and dips, are left out.", "A reflectance is a flat surface's at normal incidence, and the colour is that of its mirror reflection in daylight. They and ε are means over polarisations. The film is free-standing and has that mean ε, and the sunlight is AM1.5G. The sphere is far smaller than the wavelength, and a value for a range is a mean over photon energy.", "The lowest plasmon is taken as the first energy at which ε₁ rises through zero with an ε₂ under 2, or under 5 if that zero is sharp. The strongest peak of energy loss can lie far higher. Over 8 eV ε₁ often grazes zero, so the plasmon can be many eV wide, and another zero could have counted. Its energy hasn't been tested against measurement."], "values": {"unscreened_plasma_energy_of_free_electrons_eV": 2.85, "least_unscreened_plasma_energy_over_polarisations_eV": 2.35, "polarisation_of_plasmon_and_onset": "across c", "lowest_plasmon_eV": 12.85, "interband_onset_eV": null, "reflectance_percent": {"450 nm": 51, "550 nm": 55, "633 nm": 64, "650 nm": 65}, "permittivity_at_633_nm": {"ε1": -9.1, "ε2": 18}, "interband_ε2": {"0.5 eV": 80, "0.75 eV": 56, "1 eV": 44, "1.25 eV": 33, "1.5 eV": 31, "2 eV": 17, "3 eV": 12, "5 eV": 12}, "plasmonic_quality_−ε1/ε2_at_633_nm": 0.5, "colour_CIELAB": {"L*": 80, "a*": 4, "b*": 5, "C*": 6}, "sunlight_absorbed_by_an_opaque_piece_percent": 38, "daylight_through_a_10_nm_film_percent": 28, "width_of_hyperbolic_range_eV": 0.0, "absorption_of_a_small_sphere_in_water_um2_per_um3": {"400 to 700 nm": 18, "700 to 1350 nm": 4.3}, "mean_interband_ε2_from_800_to_2500_nm": 46}, "structure": {"cell": {"a": 5.147, "c": 8.415}, "sites": [["Sc", "1a", 0, 0, 0], ["Sc", "1a", 0, 0, 0.3773], ["Sc", "1b", "1/3", "2/3", 0.5081], ["Ag", "1b", "1/3", "2/3", 0.8749], ["Zn", "1c", "2/3", "1/3", 0.4478], ["Zn", "1c", "2/3", "1/3", 0.9422], ["Zn", "3d", 0.4965, 0.5035, 0.1923], ["Zn", "3d", 0.837, 0.163, 0.6913]], "relaxed_in": "r²SCAN", "starting_structure": "a calculated one from the Alexandria database"}, "ground_state": {"method": "r²SCAN", "program": "dft", "energy_above_hull_meV_per_atom": 18, "magnetic_order": "none"}, "notes_on_the_results": {"notes": ["The free electrons' plasma energy is 2.85 eV (3.1 across c and 2.4 along c). The plasmon is given for light polarised across c, where the crystal conducts best. That polarisation's ε₁ first rises through zero at 3.49 eV, but with an ε₂ of 8.6 that is too damped to count as a plasmon. The lowest zero that is sharp, or has little loss, is the plasmon at 12.85 eV.", "Up to 8 eV, the mean ε₂ of the transitions between bands has a local peak of 12 at 4.6 eV. For light polarised across c, the ε₂ of the transitions between bands is already over 1 at 0.3 eV, the lowest energy that is looked at, so no onset is given. A clear window, in which it stays under 1 just above the plasmon, is looked for only where the plasmon lies under 5 eV.", "Between 0.5 and 5 eV, a small sphere of it in water absorbs with its most prominent peak at 3.40 eV, where its cross-section for each volume is 39 μm² per μm³ and ε is −1.2 + 8.6i for the polarisation that absorbs most. By 5 eV that cross-section has risen further, to 47. The sphere's plasmon needs ε₁ near −3.5 and a small ε₂.", "From 4.01 eV to 4.58 eV, ε₁ is negative for one polarisation and positive for another, and that is the widest of several such stretches. But to count as hyperbolic it has to be larger in size than ε₂ in both, and no such range is 0.05 eV wide. Within that stretch it comes nearest at 4.32 eV, where ε is −1.3 + 11i across c and 1.5 + 11i along c."]}, "run_times": {"this_property": ["r²SCAN single point with independent-particle optics (12 atoms, 375 k-points, 151 bands, k·p interpolation between the k-points): 2.0 min on 4 vCPUs (AMD EPYC)."]}}